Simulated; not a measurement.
{"formula": "C6H4Ag2N2O5", "space_group": "P2_1/c", "property": "relaxed structure and formation energy", "method": {"name": "r²SCAN+rVV10", "program": "dft", "known_error": "On molecular and organic crystals with hydrogen in our tests, none with a Hubbard U, it put 14 formation energies 0.1 eV per atom below their measured enthalpies, and made volumes 5% too small, on average. Its competing phases and elements may have used any of our builds. Put on one zero, their energies agreed within 0.13 meV per atom in nine of ten, but about one magnetic run in fifty ended in another state."}, "notes": ["The hull is built from a list of measured and predicted phases of these elements, in the same method. Most of those were relaxed by a learned potential and then loosely by DFT, which in a few left the potential's cell as it was.", "In our tests the cohesive energies of 22 transition metals missed by 0.4 eV per atom on average, and a compound carries its elements' errors in proportion.", "The formation energy leaves out zero-point energy, which matters with so much hydrogen.", "An organic compound can lie far above the hull and still keep, since its bonds change only over high barriers.", "The groups are judged by their atoms' distances, and leave out bonds to metals.", "A label such as Ag1 counts that element's sites, in the structure's order.", "The formation energy is relative to fcc Ag, graphite, O₂ molecules, N₂ molecules and H₂ molecules.", "Our list of phases has no other structure of this formula, so none was compared.", "r²SCAN+rVV10 puts Cu's and Ag's filled d levels too high, so such a compound's gap is typically 0.6 to 1.1 eV too narrow, and can close."], "caution": "Some of these results are doubtful; see the notes after them.", "values": {"formation_energy_eV_per_atom": -0.462, "energy_above_hull_meV_per_atom": 235, "cohesive_energy_eV_per_atom": 4.98, "band_gap_eV": 1.65, "gap_is_direct": false, "least_direct_gap_eV": 1.66, "density_g_per_cm3": 3.46, "volume_Å3_per_atom": 10.11, "magnetic_order": "none", "covalent_groups_of_non_metals_per_formula_unit": {"C6H2N2O4": 1, "H2O": 1}, "dimensions_of_bonding": 3, "is_polar": false, "nearest_neighbours_Å": {"O–H": 0.97, "C–H": 1.08, "C–O": 1.25, "C–N": 1.33, "Ag–N": 2.23, "Ag–O": 2.26}, "neighbours": {"Ag1": "4 O at 2.26 to 2.75 Å, 1 N at 2.28 Å and 1 Ag at 2.88 Å", "Ag2": "1 N at 2.23 Å, 3 O (1 at 2.28, 1 at 2.35 and 1 at 2.72 Å) and 1 Ag at 2.88 Å [AgNO₃, flat, with angles of 52 to 150°; 1 more O at 2.99 Å]", "C1 and C3": "2 O at 1.25 to 1.26 Å (126° apart) and 1 C at 1.51 Å", "C2 and C4": "1 N at 1.34 Å and 2 C at 1.40 to 1.51 Å", "C5 and C6": "1 H at 1.08 Å, 1 N at 1.33 Å and 1 C at 1.39 Å (N–C–C 121°)", "O1": "1 C at 1.26 Å and 1 Ag at 2.35 Å (C–O–Ag 100°)", "O2 and O4": "1 C at 1.25 to 1.26 Å and 2 Ag at 2.28 to 2.72 Å", "O3": "2 H at 0.97 and 0.98 Å (106° apart) and 2 Ag at 2.26 and 2.75 Å (Ag–O–Ag 91°)", "O5": "1 C at 1.25 Å", "N1 and N2": "2 C at 1.33 to 1.34 Å (118 to 119° apart) and 1 Ag at 2.23 to 2.28 Å", "H1": "1 O at 0.97 Å, facing 1 O at 2.29 Å (O–H···O 120°)", "H2": "1 O at 0.98 Å, facing 1 O at 1.73 Å (O–H···O 173°)", "H3 and H4": "1 C at 1.08 Å"}, "shortest_distances_of_other_pairs_Å": {"Ag–C": 2.85}, "lowest_mixture_of_other_formulas": [{"formula": "C3H3O3N3", "space_group": "C2/c", "share_of_atoms": 0.316, "formation_energy_eV_per_atom": -0.711, "structure_is_from": "the Materials Project"}, {"formula": "NH4HCO3", "space_group": "Pccn", "share_of_atoms": 0.263, "formation_energy_eV_per_atom": -0.965, "structure_is_from": "the Materials Project"}, {"formula": "CO2", "space_group": "Pa-3", "share_of_atoms": 0.158, "formation_energy_eV_per_atom": -1.384, "structure_is_from": "the Materials Project"}, {"formula": "C", "share_of_atoms": 0.158}, {"formula": "Ag", "share_of_atoms": 0.105}], "energy_above_that_mixture_meV_per_atom": 235}, "measured": ["Measured at an unlisted temperature: a = 7.705 Å, b = 16.246 Å, c = 7.291 Å and β = 115.19° (Yang et al., Crystal Growth & Design, 2004; COD 4505333). The relaxed volume is 7.0% smaller. In the measured cell, the relaxed fractional coordinates put every atom but H within 0.21 Å of its measured place, and every H within 0.38 Å. A measured place of H is often rough, above all where it was found with X-rays, which hardly see H and put it too near the atom that it is bonded to.", "Measured: volume 10.87 Å³/atom (293 K, diffraction)."], "structure": {"cell": {"a": 7.328, "b": 15.986, "c": 7.134, "beta": 113.2}, "sites": [["Ag", "4e", 0.0212, 0.1107, 0.4673], ["Ag", "4e", 0.2587, 0.604, 0.8402], ["C", "4e", 0.0412, 0.1891, 0.9873], ["C", "4e", 0.2276, 0.2194, 0.1588], ["C", "4e", 0.352, 0.0697, 0.2712], ["C", "4e", 0.3712, 0.1639, 0.285], ["C", "4e", 0.4225, 0.1697, 0.8276], ["C", "4e", 0.4347, 0.7247, 0.5473], ["O", "4e", 0.0121, 0.1112, 0.9759], ["O", "4e", 0.0681, 0.7423, 0.6337], ["O", "4e", 0.1827, 0.5153, 0.2465], ["O", "4e", 0.2732, 0.0374, 0.3819], ["O", "4e", 0.424, 0.0315, 0.1638], ["N", "4e", 0.255, 0.1981, 0.6834], ["N", "4e", 0.4616, 0.6927, 0.068], ["H", "4e", 0.1632, 0.5072, 0.372], ["H", "4e", 0.3259, 0.5241, 0.2868], ["H", "4e", 0.2993, 0.7031, 0.4263], ["H", "4e", 0.442, 0.1026, 0.8461]], "relaxed_in": "r²SCAN+rVV10", "before_relaxation": {"source": "a measured one from the Crystallography Open Database", "space_group": "P2_1/c", "cell": {"a": 7.705, "b": 16.246, "c": 7.291, "beta": 115.19}, "sites": [["Ag", "4e", 0.0198, 0.1165, 0.4469], ["Ag", "4e", 0.2628, 0.6009, 0.8449], ["C", "4e", 0.0422, 0.1884, 0.9752], ["C", "4e", 0.2254, 0.2169, 0.1487], ["C", "4e", 0.3405, 0.0687, 0.2663], ["C", "4e", 0.3642, 0.1621, 0.2778], ["C", "4e", 0.4224, 0.1741, 0.8232], ["C", "4e", 0.4426, 0.7293, 0.5545], ["O", "4e", 0.0211, 0.1125, 0.9531], ["O", "4e", 0.0689, 0.7406, 0.6399], ["O", "4e", 0.1889, 0.5219, 0.2445], ["O", "4e", 0.2638, 0.0391, 0.3716], ["O", "4e", 0.4154, 0.0285, 0.1716], ["N", "4e", 0.2562, 0.2023, 0.6734], ["N", "4e", 0.4708, 0.689, 0.0738], ["H", "4e", 0.1563, 0.5059, 0.3438], ["H", "4e", 0.3074, 0.5439, 0.2996], ["H", "4e", 0.3239, 0.7089, 0.4524], ["H", "4e", 0.4448, 0.1159, 0.8434]]}}, "notes_on_the_results": {"notes": ["DFT reaches this structure both by itself and after a learned potential has taken the relaxation's first steps. No distortion of lower symmetry was looked for, except any that an order of spins or orbitals brings, so the crystal may be unstable against one.", "Its volume ends 7% smaller than in the measured structure from which it began.", "Through its 4 O and 1 N, Ag1 shares an edge with 1 Ag, and corners with 2 Ag (Ag–O–Ag 120 to 162°). Through its 3 O and 1 N, Ag2 shares corners with 2 Ag (Ag–O–Ag 120 to 162°). That count leaves out C.", "No moments survive from a start with parallel spins.", "The band gap is indirect, from the zone-boundary point k = (0, 0, 0.5) to the zone-boundary point k = (0.5, 0, 0). The least direct gap lies at the zone-boundary point k = (0.5, 0, 0). Here k is in the reciprocal axes of the conventional cell."]}, "run_times": {"relaxation_and_ground_state": ["The learned potential PET-MAD, first guess at the structure, which DFT may not use (76 atoms): 58 s on 4 vCPUs (AMD EPYC).", "r²SCAN+rVV10 single point, 3 runs (76 atoms): from 19 s to 25 s (both of those: 12 k-points, spin-polarised) on 16 vCPUs (AMD EPYC), summing to 67 s.", "r²SCAN+rVV10 relaxation, 2 runs (76 atoms): 32 s (8 k-points, 11 steps) and 45 s (12 k-points, 15 steps) on 16 vCPUs (AMD EPYC).", "r²SCAN+rVV10 single point with band energies, 2 runs (76 atoms, 16 k-points): 23 s (bands at 27 k-points) and 29 s (bands at 49 k-points) on 16 vCPUs (AMD EPYC).", "Together these used 56 vCPU-minutes."]}}